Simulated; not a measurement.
{"formula": "C10H13NaO9", "space_group": "P-1", "property": "band gap under pressure", "method": {"name": "r²SCAN+rVV10, from cells of slightly less and more volume with the shape and atoms relaxed, at 0 K", "program": "dft", "known_error": "In our tests of r²SCAN on nine mostly stiff crystals without moments, the gap's dE/d ln V was on average 1.0 eV from the measured one and its dE/dP 7 meV per GPa, though a soft crystal's error per GPa can be many times that."}, "notes": ["Its molecules, chains or layers are only weakly bound to one another, so the modulus, and any slope per GPa, is rough.", "The remaining notes are on the crystal's structure and ground state.", "The gap in r²SCAN+rVV10 is typically 20 to 30% too narrow, by our tests."], "caution": "Some of these results are doubtful; see the notes after them.", "structure": {"cell": {"a": 5.141, "b": 9.754, "c": 13.147, "alpha": 112.18, "beta": 96.4, "gamma": 103.27}, "sites": [["Na", "2i", 0.1623, 0.3756, 0.4792], ["H", "2i", 0.0852, 0.2315, 0.891], ["H", "2i", 0.1315, 0.8566, 0.4708], ["H", "2i", 0.1261, 0.1885, 0.628], ["H", "2i", 0.0829, 0.3429, 0.1043], ["H", "2i", 0.1111, 0.6515, 0.327], ["H", "2i", 0.1716, 0.6796, 0.1432], ["H", "2i", 0.1744, 0.8286, 0.8], ["H", "2i", 0.2626, 0.9313, 0.0487], ["H", "2i", 0.2999, 0.572, 0.9011], ["H", "2i", 0.2896, 0.2088, 0.0697], ["H", "2i", 0.5219, 0.8453, 0.0856], ["H", "2i", 0.4467, 0.12, 0.399], ["H", "2i", 0.4964, 0.5647, 0.1345], ["C", "2i", 0.1282, 0.7761, 0.1308], ["C", "2i", 0.1621, 0.0595, 0.2526], ["C", "2i", 0.2832, 0.3264, 0.1119], ["C", "2i", 0.3348, 0.6541, 0.7326], ["C", "2i", 0.3035, 0.936, 0.2191], ["C", "2i", 0.3317, 0.8723, 0.0965], ["C", "2i", 0.3528, 0.5245, 0.3136], ["C", "2i", 0.4736, 0.061, 0.6965], ["C", "2i", 0.4779, 0.545, 0.8716], ["C", "2i", 0.468, 0.4178, 0.23], ["O", "2i", -0.0191, 0.0571, 0.1798], ["O", "2i", 0.0098, 0.2298, 0.5892], ["O", "2i", 0.2018, 0.6043, 0.6359], ["O", "2i", 0.1767, 0.5741, 0.2668], ["O", "2i", 0.2376, 0.1616, 0.3541], ["O", "2i", 0.3143, 0.7738, 0.8168], ["O", "2i", 0.3522, 0.1598, 0.7187], ["O", "2i", 0.4147, 0.9457, 0.5961], ["O", "2i", 0.4059, 0.5614, 0.4153]], "relaxed_in": "r²SCAN+rVV10", "starting_structure": "a measured one from the Crystallography Open Database"}, "values": {"gap_slope_with_pressure_meV_per_GPa": 15.4, "gap_slope_with_log_volume_eV": -0.22, "least_direct_gap_slope_with_log_volume_eV": -0.23, "hydrostatic_bulk_modulus_GPa": 14.3}, "ground_state": {"method": "r²SCAN+rVV10", "program": "dft", "energy_above_hull_meV_per_atom": 167, "band_gap_eV": 5.35, "magnetic_order": "none"}, "notes_on_the_results": {"notes": ["With 2% less and more volume (steps of 0.02 in ln V), and the shape and atoms relaxed, the pressure changes by +0.31 and −0.26 GPa, which is a bulk modulus of 14.3 GPa. Each 1% of volume changes a by 0.27%, b by 0.35% and c by 0.49%, and the angles too.", "The r²SCAN+rVV10 gap changes by +5 meV when squeezed and by −4 meV when stretched, so dE/d ln V is −0.22 eV and dE/dP is 15.4 meV per GPa.", "The least direct gap changes by +5 meV when squeezed and by −4 meV when stretched, so its dE/d ln V is −0.23 eV and its dE/dP is 16.2 meV per GPa.", "A slope of under 1 eV in the volume is within the method's error, so even its sign is unsure.", "The remaining notes are on the crystal's structure and ground state.", "The crystal's relaxation moved far from the starting structure.", "Its volume ends 7% smaller than in the measured structure from which it began. The calculation leaves out thermal and zero-point expansion."]}, "run_times": {"this_property": ["r²SCAN+rVV10 relaxation in a fixed cell, 11 runs (66 atoms, 84 k-points): from 37 s (1 step) to 2.3 min (10 steps) on 16 vCPUs (AMD EPYC), summing to 16 min.", "r²SCAN+rVV10 single point with band energies, 3 runs (66 atoms, 24 k-points, bands at 45 k-points): 23 to 26 s each on 16 vCPUs (AMD EPYC), summing to 73 s.", "Together these used 4.7 vCPU-hours."]}}